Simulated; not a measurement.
{"formula": "Sr3H5Cl", "space_group": "Cmcm", "property": "relaxed structure and formation energy", "method": {"name": "r²SCAN", "program": "dft", "known_error": "On compounds other than oxides and halides in our tests, it missed measured formation enthalpies by 0.06 eV per atom and volumes by 1.6% on average. Its competing phases and elements may have used any of our builds. Put on one zero, their energies agreed within 0.13 meV per atom in nine of ten, but about one magnetic run in fifty ended in another state."}, "notes": ["A learned potential took the relaxation's first steps, and DFT finished it. No distortion of lower symmetry was looked for, except any that an order of spins or orbitals brings, so the crystal may be unstable against one.", "The hull is built from a list of measured and predicted phases of these elements, in the same method. Most of those were relaxed by a learned potential and then loosely by DFT, which in a few left the potential's cell as it was.", "The formation energy leaves out zero-point energy, which matters with so much hydrogen.", "A label such as Sr1 counts that element's sites, in the structure's order.", "The formation energy is relative to fcc Sr (ferromagnetic in r²SCAN, unlike the real metal; the moments lower that metal by about 8 meV per Sr atom), H₂ molecules and Cl₂ molecules.", "Our list of phases has no other structure of this formula, so none was compared.", "The gap in r²SCAN is typically 20 to 30% too narrow, by our tests."], "values": {"formation_energy_eV_per_atom": -1.024, "energy_above_hull_meV_per_atom": 32, "cohesive_energy_eV_per_atom": 3.06, "band_gap_eV": 2.71, "gap_is_direct": false, "least_direct_gap_eV": 2.89, "density_g_per_cm3": 3.29, "volume_Å3_per_atom": 17.0, "magnetic_order": "none", "dimensions_of_bonding": 3, "is_polar": false, "nearest_neighbours_Å": {"Sr–H": 2.38, "H–H": 2.62, "Sr–Cl": 3.09}, "neighbours": {"Sr1": "8 H (4 at 2.42, 2 at 2.54 and 2 at 3.04 Å) and 1 Cl at 3.10 Å", "Sr2": "7 H at 2.38 to 2.66 Å and 2 Cl at 3.09 Å (Cl–Sr–Cl 81°)", "H1": "4 H at 2.62 Å and 6 Sr (4 at 2.66 and 2 at 3.04 Å)", "H2": "4 Sr (1 at 2.47, 1 at 2.54 and 2 at 2.57 Å)", "H3": "4 Sr (1 at 2.38, 2 at 2.42 and 1 at 2.47 Å)", "Cl": "5 Sr (4 at 3.09 and 1 at 3.10 Å)"}, "shortest_distances_of_other_pairs_Å": {"Sr–Sr": 3.49}, "lowest_mixture_of_other_formulas": [{"formula": "Sr7H12Cl2", "space_group": "P-6", "share_of_atoms": 0.933, "formation_energy_eV_per_atom": -1.0, "structure_is_from": "the Materials Project"}, {"formula": "SrHCl", "space_group": "P4/nmm", "share_of_atoms": 0.067, "formation_energy_eV_per_atom": -1.821, "structure_is_from": "the Materials Project"}], "energy_above_that_mixture_meV_per_atom": 32}, "structure": {"cell": {"a": 4.016, "b": 13.416, "c": 11.361}, "sites": [["Sr", "4c", 0, 0.081, 0.25], ["Sr", "8f", 0, 0.3759, 0.0454], ["H", "4a", 0, 0, 0], ["H", "8f", 0, 0.1932, 0.0695], ["H", "8f", 0, 0.4582, 0.6399], ["Cl", "4c", 0, 0.8501, 0.25]], "relaxed_in": "r²SCAN", "before_relaxation": {"source": "a calculated one from the Alexandria database", "space_group": "Cmcm", "cell": {"a": 4.022, "b": 13.421, "c": 11.362}, "sites": [["Sr", "4c", 0, 0.081, 0.25], ["Sr", "8f", 0, 0.3756, 0.0452], ["H", "4a", 0, 0, 0], ["H", "8f", 0, 0.1925, 0.0691], ["H", "8f", 0, 0.4585, 0.64], ["Cl", "4c", 0, 0.849, 0.25]]}}, "notes_on_the_results": {"notes": ["Through its 8 H and 1 Cl, Sr1 shares faces with 8 Sr, edges with 2 Sr, and corners with 4 Sr. Through its 7 H and 2 Cl, Sr2 shares faces with 7 Sr, edges with 3 Sr, and corners with 5 Sr.", "The relaxed crystal is itself among the listed phases, one from Alexandria.", "No moments survive from a start with parallel spins.", "The band gap is indirect, from the zone-boundary point k = (0, 1, 0) to a point near k = (0.5, 0, 0). The least direct gap lies at Γ. Here k is in the reciprocal axes of the conventional cell."]}, "run_times": {"relaxation_and_ground_state": ["The learned potential PET-MAD, first guess at the structure, which DFT may not use (18 atoms): 10 s on 4 vCPUs (AMD EPYC).", "r²SCAN single point, 2 runs (18 atoms): 12 s (40 k-points, spin-polarised) and 26 s (144 k-points) on 4 vCPUs (Intel Xeon).", "r²SCAN relaxation (18 atoms, 40 k-points, 4 steps): 8 s on 16 vCPUs (Intel Xeon).", "r²SCAN single point with band energies (18 atoms, 40 k-points, bands at 52 k-points): 11 s on 16 vCPUs (Intel Xeon).", "r²SCAN single point with band energies (18 atoms, 40 k-points, bands at 25 k-points): 12 s on 4 vCPUs (Intel Xeon).", "Together these used 9.1 vCPU-minutes."]}}